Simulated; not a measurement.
{"formula": "Ca2CuO3", "space_group": "Immm", "property": "sound speeds, the Debye temperature, and rough estimates of the thermal conductivity", "method": {"name": "Christoffel's equation for sound, starting from the crystal as relaxed in vdW-DF2", "program": "VASP 6.6.1", "run_in": "vdW-DF2", "by_quantity": ["Debye temperature, longitudinal speed of sound, transverse speed of sound: vdW-DF2, from the elastic constants"], "in_general": "The elastic constants, from strained cells in the ground state's own method, give the speeds and the Debye temperature. Cahill's model gives the conductivity of a glass, and Slack's formula a rough one for the crystal, with no scattering calculated and the anharmonicity guessed from Poisson's ratio. In our test on 51 measured crystals, with r²SCAN's elastic constants, Slack's was typically off by a factor of 2.6, either way. The ground state's own program gives the stresses. Our own scripts fit the elastic constants to them, and apply the published formulas."}, "values": {"longitudinal_sound_speed_of_a_polycrystal_in_km/s": 6.73, "shear_sound_speed_of_a_polycrystal_in_km/s": 3.76, "Debye_mean_of_the_sound_speeds_in_km/s": 4.07, "highest_sound_speed_in_any_direction_in_km/s": 8.19, "lowest_sound_speed_in_any_direction_in_km/s": 2.75, "acoustic_impedance_of_a_polycrystal_in_MRayl": 26.8, "Debye_temperature_from_the_elastic_constants_in_K": 511, "least_lattice_thermal_conductivity_at_300_K_by_Cahill's_model_in_W/(m_K)": 1.16, "lattice_thermal_conductivity_at_300_K_by_Slack's_formula_in_W/(m_K)": 12.3}, "structure": {"cell": {"a": 3.323, "b": 3.886, "c": 12.409}, "sites": [["Ca", "4i", 0, 0, 0.3502], ["Cu", "2a", 0, 0, 0], ["O", "2d", 0.5, 0, 0.5], ["O", "4i", 0, 0, 0.1619]], "relaxed_in": "vdW-DF2", "starting_structure": "a measured one from the Crystallography Open Database"}, "notes_on_the_results": {"notes": ["Sound, from the elastic constants by VASP's vdW-DF2: in a polycrystal 6.73 km/s lengthwise and 3.76 in shear, from a bulk modulus of 105 GPa, a shear modulus of 56.0 GPa and a density of 3.97 g/cm³. Its acoustic impedance is 26.8 MRayl.", "The three waves' speeds in km/s are 6.54, 3.12 and 2.75 along a; 7.43, 4.97 and 2.75 along b; 7.53, 4.97 and 3.12 along c. Over all directions they range from 2.75 to 8.19.", "Debye temperature: 511 K, from a mean speed of 4.07 km/s, which is over the single crystal's directions and weights the slowest waves most.", "Cahill's model gives 1.16 W/(m K) at 300 K for the conductivity that its lattice would have as a glass, which is roughly the least that it could have.", "Slack's formula gives 12 W/(m K) at 300 K, for 6 atoms in the primitive cell and a Grüneisen parameter of 1.62, which is only guessed from Poisson's ratio, 0.27. No scattering of phonons was calculated."]}, "run_times": {"this_calculation": ["The learned potential PET-OMat, finite-difference Hessian to precondition DFT's relaxation, 9 runs (12 atoms): 8 to 11 s each on 4 vCPUs, summing to 91 s.", "VASP, vdW-DF2 relaxation in a fixed cell for the elastic constants, 9 runs (12 atoms, 2,312 k-points, spin-polarised): from 92 min (2 steps) to 5.1 h (3 steps) on 16 vCPUs, summing to 27 h.", "Together these used 439 vCPU-hours."]}}